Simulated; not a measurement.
{"formula": "SrNbO3", "space_group": "Pm-3m", "property": "phonon spectrum", "method": {"name": "harmonic phonons by finite displacements in r²SCAN", "program": "Our DFT code for the forces and phonopy 4.13 for the interpolation, with our own scripts for the force constants and sums", "known_error": "In our tests of r²SCAN, 11 of 136 crystals with a measured structure had an imaginary mode, and in 7 crystals whose lowest mode was at 20i to 73i cm⁻¹, VASP's lay within 9 cm⁻¹ of it."}, "notes": ["The force constants are from frozen waves at 6 distinct wavevectors, on a superlattice that is at least 13 Å across.", "The electrons are smeared by 0.15 eV, which weakens any anomaly that comes from the Fermi surface.", "The zone's boundary is listed only where a wave doubles the cell.", "In a metal an imaginary mode can depend on the functional: in our test on a compound without moments, one of about 70i cm⁻¹ in r²SCAN was a real 75 in PBEsol.", "The k-points can move a metal's low modes far: in our tests a denser mesh raised one by half in one metal, and made a large imaginary one real in another.", "The dispersion's lines are in the reciprocal axes of the conventional cell, and run from Γ up to the wave that doubles the primitive cell. A point with * is interpolated, which is least sure for the lowest branches, and can make a real mode imaginary.", "A negative frequency is an imaginary one.", "The remaining notes are on the crystal's structure and ground state.", "A measured crystal that otherwise matches it is reported with a distortion to a lower symmetry, which the calculated one lacks."], "caution": "Some of these results are doubtful; see the notes after them.", "structure": {"cell": {"a": 4.038}, "sites": [["Sr", "1a", 0, 0, 0], ["Nb", "1b", 0.5, 0.5, 0.5], ["O", "3c", 0, 0.5, 0.5]], "relaxed_in": "r²SCAN", "starting_structure": "a calculated one from the Materials Project"}, "values": {"has_imaginary_modes": true, "most_imaginary_frequency_cm-1": -91, "most_imaginary_at": "M", "highest_frequency_cm-1": 756, "optical_frequencies_at_gamma_cm-1": [98, 98, 98, 298, 298, 298, 364, 364, 364, 607, 607, 607], "frequencies_at_zone_boundary_cm-1": {"M": [-91, 76, 97, 97, 166, 245, 245, 294, 294, 411, 411, 420, 575, 617, 691], "R": [-90, -90, -90, 105, 105, 105, 320, 320, 320, 409, 409, 409, 679, 679, 756], "X": [77, 77, 116, 116, 136, 225, 281, 281, 318, 343, 343, 471, 591, 591, 611]}, "dispersion_cm-1": {"(ζ, 0, 0)": {"ζ = 0": [0, 0, 0, 98, 98, 98, 299, 299, 299, 364, 364, 364, 607, 607, 607], "ζ = 1/8*": [35, 35, 73, 100, 100, 125, 295, 295, 302, 359, 359, 379, 606, 606, 614], "ζ = 1/4*": [61, 61, 106, 106, 109, 178, 287, 287, 309, 349, 349, 416, 601, 601, 623], "ζ = 3/8*": [74, 74, 114, 114, 129, 213, 281, 281, 316, 344, 344, 454, 595, 595, 618], "ζ = 1/2": [77, 77, 116, 116, 136, 225, 281, 281, 318, 343, 343, 471, 591, 591, 611]}, "(ζ, ζ, 0)": {"ζ = 0": [0, 0, 0, 98, 98, 98, 299, 299, 299, 364, 364, 364, 607, 607, 607], "ζ = 1/8*": [48, 61, 87, 102, 120, 133, 284, 293, 311, 352, 365, 382, 604, 612, 616], "ζ = 1/4": [73, 84, 108, 124, 151, 198, 240, 286, 323, 341, 380, 420, 592, 627, 637], "ζ = 3/8*": [69, 76, 94, 102, 155, 234, 237, 290, 300, 378, 402, 436, 578, 623, 674], "ζ = 1/2": [-91, 76, 97, 97, 166, 245, 245, 294, 294, 411, 411, 420, 575, 617, 691]}, "(ζ, ζ, ζ)": {"ζ = 0": [0, 0, 0, 98, 98, 98, 299, 299, 299, 364, 364, 364, 607, 607, 607], "ζ = 1/8*": [65, 65, 94, 122, 122, 145, 271, 305, 305, 359, 359, 385, 610, 615, 615], "ζ = 1/4*": [87, 87, 97, 149, 149, 193, 229, 298, 298, 376, 376, 418, 633, 633, 648], "ζ = 3/8*": [68, 76, 76, 98, 100, 100, 289, 307, 307, 401, 401, 420, 661, 661, 720], "ζ = 1/2": [-90, -90, -90, 105, 105, 105, 320, 320, 320, 409, 409, 409, 679, 679, 756]}}, "density_of_states": {"bin_width_cm-1": 40, "percent_of_modes": [0, 6, 17, 8, 5, 6, 3, 12, 5, 8, 6, 2, 0, 0, 3, 11, 4, 1, 0], "percent_imaginary": 1.1}, "mean_frequency_cm-1": null, "zero_point_energy_meV_per_atom": null, "vibrational_entropy_J_per_K_mol_atoms": null, "isochoric_heat_capacity_J_per_K_mol_atoms": null}, "ground_state": {"method": "r²SCAN", "program": "our DFT code", "energy_above_hull_meV_per_atom": 4, "magnetic_order": "none"}, "notes_on_the_results": {"notes": ["The imaginary modes weren't calculated again with more k-points, although too few can make one where the bands are steep.", "There are imaginary modes at 2 of the 6 wavevectors that were calculated. The lowest calculated mode is 91i cm⁻¹ at M. It has 100% of its kinetic energy on O. O moves furthest. So the crystal, as calculated, would distort at 0 K, unless zero-point motion prevents it. Heat can make such a structure stable, which harmonic phonons can't show.", "The sums over the modes don't count as values, since they need every mode to be real. With every imaginary mode, which is 1.1% of all, taken as a real one of the same size, the sums over the zone give a mean frequency of 309 cm⁻¹, a zero-point energy of 57.4 meV per atom, and at 298 K an entropy of 23.8 and a heat capacity of 20.1 J/(K·mol of atoms). The lowest gap in the spectrum runs from 471 to 575 cm⁻¹.", "It's calculated as a metal, without LO–TO splitting, so if the real crystal has a gap, the top of each band of modes may be too low."]}, "run_times": {"this_property": ["Our DFT code, r²SCAN single point (5 atoms, 12×12×12 k-mesh): 5 s on 4 vCPUs (AMD EPYC).", "Our DFT code, r²SCAN single point, 15 runs: from 12 s (5 atoms, 12×12×12 k-mesh) to 91 s (20 atoms, 432 k-points) on 16 vCPUs (AMD EPYC), summing to 11 min.", "phonopy, phonon spectrum and thermal properties from given force constants (5 atoms): 2 s on 4 vCPUs (AMD EPYC).", "phonopy, phonon density of states from given force constants (5 atoms): 2 s on 4 vCPUs (AMD EPYC).", "phonopy, phonon dispersion from given force constants (5 atoms): 2 s on 4 vCPUs (AMD EPYC).", "Together these used 2.9 vCPU-hours."]}}